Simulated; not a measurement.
{"formula": "Sc3Ni2Au", "space_group": "P4/mmm", "property": "Mössbauer parameters", "of": {"nucleus": "197Au"}, "method": {"name": "r²SCAN", "program": "dft", "known_error": "Those of linear gold(I) were 11 to 38% too small, and those of square-planar gold(III) up to 1.9 mm/s off, most of all where the measured one is near zero."}, "notes": ["Spin–orbit coupling is left out, which can move the gradients at and beside Au. In our tests it moved some heavy elements' by next to nothing, and Bi's in Bi₂Se₃ by over half.", "The line was fitted to shifts from −1.47 to +2.45 mm/s, so one outside that range may be further off."], "structure": {"cell": {"a": 3.2, "c": 9.874}, "sites": [["Sc", "1a", 0, 0, 0], ["Sc", "2g", 0, 0, 0.3136], ["Ni", "2h", 0.5, 0.5, 0.1581], ["Au", "1d", 0.5, 0.5, 0.5]], "relaxed_in": "r²SCAN", "starting_structure": "a calculated one from the Alexandria database"}, "values": {"sites": {"Au": {"isomer_shift_mm_per_s": null, "quadrupole_splitting_mm_per_s": -0.76, "Vzz_1e21_V_per_m2": -7.18, "asymmetry": 0, "Vzz_axis": "along c"}}}, "ground_state": {"method": "r²SCAN", "program": "dft", "energy_above_hull_meV_per_atom": 15, "magnetic_order": "none"}, "notes_on_the_results": {"notes": ["The parameters are for atoms at rest. Velocities are for the γ ray of 77.3 keV. The splitting has the sign of eQVzz, for the ground level's tabulated quadrupole moment Q of +547 mb (Stone, IAEA, INDC(NDS)-0833, 2021).", "At Au the isomer shift comes out as +5.85 mm/s.", "By Löwdin's projections in the DFT code, Au's d orbitals hold 9.61 electrons, and dxy + dx²−y² − (dxz + dyz)/2 − dz² is +0.01, with z along the axis of Vzz. These counts move charge from anions to cations, so they compare only between sites with like neighbours, and to about 0.03 electron. A positive imbalance makes Vzz more positive, but uneven p orbitals, which aren't counted, often outweigh it.", "The isomer shift is against a source in Pt, from the density at the nucleus by a straight line that is fitted to the measured shifts of 12 sites. It misses those by nearly a fifth of their range, so the shift isn't given as a value."]}, "run_times": {"this_property": ["r²SCAN single point with electric field gradients (6 atoms, 3,888 k-points): 45 s on 4 vCPUs (Intel Xeon).", "r²SCAN single point with electric field gradients on a coarser k-mesh as a check (6 atoms, 1,800 k-points): 30 s on 4 vCPUs (Intel Xeon).", "r²SCAN single point (6 atoms, 864 k-points): 19 s on 4 vCPUs (AMD EPYC).", "Together these used 6.3 vCPU-minutes."]}}